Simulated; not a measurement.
{"formula": "KBa3IrO6", "space_group": "R-3c", "property": "magnetic ground state among collinear orders", "method": {"name": "r²SCAN", "program": "dft", "known_error": "On insulators without a U in our tests, it told rightly whether a magnet has a net moment or is an antiferromagnet in 124 of 135, missed measured ordered moments by 0.4 μB on average, and gave an order to 9 of 22 that really have none. Its competing phases and elements may have used any of our builds. Put on one zero, their energies agreed within 0.13 meV per atom in nine of ten, but about one magnetic run in fifty ended in another state."}, "notes": ["The moments are spins alone, and a site's is that within a sphere whose radius is about 0.4 of its atom's shortest bond. That holds only a third to three quarters of a 4d or 5d ion's spin.", "The values with spin–orbit coupling rest on a further run, with no atom moved and the spins started along c. All the others leave it out.", "With spin–orbit coupling a gap in r²SCAN is usually too narrow, so it needn't be nearer the real one than the gap without.", "The magnetic orders were compared without spin–orbit coupling, which is strong on Ir, and can change which is lowest."], "caution": "Some of these results are doubtful; see the notes after them.", "structure": {"cell": {"a": 10.089, "c": 12.678}, "sites": [["K", "6a", 0, 0, 0.25], ["Ba", "18e", 0.3595, 0, 0.25], ["Ir", "6b", 0, 0, 0], ["O", "36f", 0.0185, 0.1721, 0.4095]], "relaxed_in": "r²SCAN", "starting_structure": "a guess, made by putting other elements into another crystal's structure, and relaxing or resizing it with learned potentials"}, "values": {"magnetic_order": "antiferromagnetic", "kind_of_order_is_decided_in_this_method": true, "net_moment_μB_per_formula_unit": 0.0, "site_moments_μB": {"Ir": [0.81, -0.81], "O": [0.19, -0.19, 0.07, -0.07]}, "with_spin_orbit": {"sizes_of_spin_moments_μB": {"Ir": 0.73, "O": {"from": 0.06, "to": 0.18}}}, "without_it_on_the_same_k_points": {"sizes_of_spin_moments_μB": {"Ir": 0.81, "O": {"from": 0.07, "to": 0.19}}}, "list_of_orders_from_another_structure_or_filling": [{"order": "parallel spins", "energy_meV_per_magnetic_atom": 0}, {"order": "spins opposed in all of the Ir–Ir pairs at 6.20 Å and none at 7.19 Å", "energy_meV_per_magnetic_atom": 0.8}, {"order": "spins opposed in 2/3 of the Ir–Ir pairs at 6.20 Å and 2/3 at 7.19 Å", "energy_meV_per_magnetic_atom": 1.7}, {"order": "spins opposed in half of the Ir–Ir pairs at 6.20 Å and 1/3 at 7.19 Å", "energy_meV_per_magnetic_atom": 2.4}, {"order": "the ground state's order (spins opposed in 1/3 of the Ir–Ir pairs at 6.20 Å and 2/3 at 7.19 Å)", "energy_meV_per_magnetic_atom": 2.6}]}, "ground_state": {"method": "r²SCAN", "program": "dft", "energy_above_hull_meV_per_atom": 0}, "notes_on_the_results": {"notes": ["By their coarse meshes of k-points, the list's energies can be several meV off.", "The runs in the list of orders had another structure, spin state or filling of the orbitals than the ground state, so their energies don't measure the coupling of its spins.", "Spins are opposed in 1/3 of the Ir–Ir pairs at 6.20 Å and in all at 6.34 Å. The spins form alternating (012) layers, 5.1 Å apart. With its spins parallel, the net moment is 2.00 μB per formula unit, which counts the spin outside the spheres too.", "This is the lowest state found from nine collinear starts. The list's distances and energies, per Ir, are from rougher runs with fewer k-points, on the structure to which parallel spins first relaxed. With the two compared states relaxed and with the full k-points, this state lies 3.0 meV per Ir below parallel spins. The list leaves out further states, from +2.7 up.", "Parallel spins gain 28 meV per Ir on leaving the crystal's symmetry, under which the electrons share a degenerate level's orbitals equally. That comes from filling some of those orbitals rather than others, together with the distortion, and mostly from the filling if the atoms hardly move. The comparison of the orders allows for it.", "In its magnetic order, a distortion strains the crystal by up to 0.3% and shifts atoms by up to 0.06 Å, which is averaged out in the structure that is given. Before that averaging, Ir has 6 O (2 at 1.96 and 4 at 2.04 Å).", "The ground state's band edges weren't searched for again with spin–orbit coupling, so its gap with that may be too wide.", "Without a U, the gap in r²SCAN of a compound with moments on an open d shell can be several times too narrow.", "By the formula's charges, its Ir has four 5d electrons, and in an octahedron spin–orbit coupling usually leaves such an ion with no moment (J = 0). So the real crystal may well have no moments on Ir, and no order of them. In our tests K₂OsBr₆ and Ba₂YIrO₆ kept their moments even with the coupling, though both are really non-magnetic (Warzanowski et al., doi:10.1103/PhysRevB.108.125120, 2023; and Hammerath et al., arXiv:1707.06027, 2017)."]}}